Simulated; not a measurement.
{"formula": "Pd3P2S8", "space_group": "P-3m1", "property": "Seebeck coefficient against doping and temperature", "of": {"carriers": "electrons"}, "method": {"name": "Boltzmann equation at a constant relaxation time, on HSE06's bands with spin–orbit coupling, as our own script fitted them to its levels and r²SCAN's", "program": "The DFT code and BoltzTraP2 26.3.1"}, "notes": ["BoltzTraP2 interpolated the bands from 97 k-points that symmetry leaves distinct, and misses further points near the edges by about 2 meV.", "Each mass is that of one parabolic band with as many electrons and the same conductivity or Seebeck coefficient.", "The values without an axis are for grains of all orientations side by side.", "While one sign of carrier conducts, the coefficient depends on how the relaxation time changes with energy, and not on its length. The second set of values has scattering in proportion to the density of states, which in doped crystals missed measurements by more, nearly always falling short, and sometimes had the wrong sign.", "Doping only moves the Fermi level in the static crystal's bands, which is crude at 10²¹ per cm³. Phonon drag and polarons are left out, and whether the crystal can be so doped or so heated isn't calculated.", "The remaining notes are on the crystal's structure and ground state.", "The gap in r²SCAN+rVV10 is typically 20 to 30% too narrow, by our tests."], "caution": "Some of these results are doubtful; see the notes after them.", "structure": {"cell": {"a": 6.882, "c": 7.242}, "sites": [["Pd", "3e", 0.5, 0, 0], ["P", "2d", "1/3", "2/3", 0.3333], ["S", "2d", "1/3", "2/3", 0.5972], ["S", "6i", 0.1794, 0.8206, 0.1872]], "relaxed_in": "r²SCAN+rVV10", "starting_structure": "a measured one from the Crystallography Open Database"}, "values": {"net_doping_per_cm3": [1e+18, 1e+19, 1e+20, 1e+21], "seebeck_coefficient_microvolt_per_K": {"300 K": [-615, -418, -228, -61], "600 K": [-700, -502, -305, -125], "900 K": [-754, -555, -358, -173]}, "seebeck_coefficient_with_scattering_by_density_of_states_microvolt_per_K": {"300 K": [-544, -348, -172, -34], "600 K": [-646, -448, -254, -73], "900 K": [-696, -498, -301, -114]}, "seebeck_coefficient_by_axis_microvolt_per_K": {"a": {"300 K": [-624, -426, -237, -74], "600 K": [-718, -519, -323, -146], "900 K": [-775, -577, -380, -194]}, "c": {"300 K": [-605, -408, -218, -39], "600 K": [-671, -472, -275, -77], "900 K": [-708, -509, -311, -115]}}, "conductivity_over_relaxation_time_1e18_per_ohm_m_s": {"300 K": [0.021, 0.21, 2.1, 18], "600 K": [0.018, 0.18, 1.7, 14], "900 K": [0.014, 0.14, 1.4, 12]}, "conductivity_over_relaxation_time_by_axis_1e18_per_ohm_m_s": {"a": {"300 K": [0.018, 0.18, 1.8, 17], "600 K": [0.016, 0.16, 1.6, 15], "900 K": [0.015, 0.15, 1.4, 14]}, "c": {"300 K": [0.028, 0.27, 2.6, 19], "600 K": [0.02, 0.2, 1.9, 13], "900 K": [0.013, 0.13, 1.3, 9.6]}}, "fermi_level_above_the_conduction_band_bottom_eV": {"300 K": [-0.12, -0.06, 0.01, 0.13], "600 K": [-0.3, -0.18, -0.05, 0.1], "900 K": [-0.5, -0.32, -0.14, 0.06]}, "conductivity_mass_in_electron_masses": {"300 K": [1.3, 1.3, 1.4, 1.6], "600 K": [1.6, 1.6, 1.6, 2.0], "900 K": [2.0, 2.0, 2.0, 2.3]}, "seebeck_mass_in_electron_masses": {"300 K": [2.6, 2.6, 2.6, 2.1], "600 K": [2.5, 2.5, 2.5, 2.4], "900 K": [2.5, 2.5, 2.5, 2.5]}, "highest_power_factor_over_relaxation_time_1e10_W_per_m_K2_s": {"300 K": 13, "600 K": 24, "900 K": 37}, "doping_at_that_power_factor_per_cm3": {"300 K": 3e+20, "600 K": 5e+20, "900 K": 1e+21}, "seebeck_coefficient_at_that_power_factor_microvolt_per_K": {"300 K": -153, "600 K": -168, "900 K": -173}, "gap_of_these_bands_eV": 2.54}, "ground_state": {"method": "r²SCAN+rVV10", "program": "dft", "energy_above_hull_meV_per_atom": 0, "magnetic_order": "none"}, "notes_on_the_results": {"notes": ["The bands are r²SCAN's, corrected by a fit to HSE06's own levels at 48 k-points. Near the edges the fit misses a point that is left out of it by about 10 meV, on average.", "The bands have a gap of 2.54 eV, against a gap of 1.62 eV in r²SCAN with spin–orbit coupling.", "Within 0.3 eV of their bottom, the conduction bands have minima at K (2 valleys), at L (3 valleys, 0.20 eV higher), at H (2 valleys, 0.26 eV higher), at a point near k = (0.1, 0.42, 0.32) (6 valleys, 0.26 eV higher) and further off at other points. Here k is in the reciprocal axes of the conventional cell. Valleys with a barrier of under 15 meV between them count as one.", "The highest power factor is sought among the dopings of 10¹⁷ to 10²¹ per cm³ that give the coefficient the carriers' own sign, and leave the Fermi level within 0.5 eV of the gap. At 900 K it is still rising at one of those limits."], "on_the_method": {"known_error": "In our only tests with gaps over 1 eV in r²SCAN, on three oxides and TiCoSb, whose gaps reach 2.2 eV, it fell short of all 14 measured coefficients, typically by a third."}}, "run_times": {"this_property": ["r²SCAN single point, 2 runs (13 atoms): 10 s (48 k-points) and 12 s (144 k-points) on 4 vCPUs (AMD EPYC).", "r²SCAN single point with band energies, 2 runs (13 atoms, 48 k-points): 9 s (bands at 19 k-points) and 13 s (bands at 40 k-points) on 4 vCPUs (AMD EPYC).", "r²SCAN+SOC single point with band energies, 5 runs (13 atoms, 48 k-points): from 10 s (bands at 6 k-points) to 42 s (bands at 108 k-points) on 16 vCPUs (AMD EPYC), summing to 87 s.", "Gaussian-process model of a hybrid's correction to the bands, 4 runs: 1 to 2 s each on 4 vCPUs (Intel Xeon), summing to 5 s.", "HSE06+SOC single point with band energies, 3 runs (13 atoms, 18 k-points, light settings): from 1.7 min (bands at 12 k-points) to 2.8 min (bands at 18 k-points) on 16 vCPUs (AMD EPYC), summing to 6.5 min.", "BoltzTraP2, band interpolation and Boltzmann transport (13 atoms, 12 bands, 97 irreducible k-points): 4 s on 4 vCPUs (Intel Xeon).", "BoltzTraP2, band interpolation and search for valleys (13 atoms, 12 bands, 97 irreducible k-points): 2 s on 4 vCPUs (Intel Xeon).", "Together these used 2.2 vCPU-hours."]}}